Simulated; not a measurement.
{"formula": "MnSeO4", "space_group": "Cmcm", "property": "lattice thermal conductivity", "of": {"temperature_K": 600}, "method": {"name": "the phonons' Boltzmann equation with three-phonon, four-phonon and isotope scattering but none by spins, and wave-like tunnelling between branches, on forces from r²SCAN+U", "program": "The DFT code, phono3py 4.13 and FourPhonon 1.3, with our own scripts for the force constants", "known_error": "In our test of r²SCAN near 300 K on 7 crystals with such strongly damped phonons, it was typically a factor of 1.4 from the measured value, and mostly too low. None of those was a metal or a magnet, or held hydrogen."}, "notes": ["The crystal is taken as perfectly ordered, and any mixing of its elements on one kind of site, as in a solid solution, would usually lower the conductivity, and greatly if their masses differ widely.", "The conductivity is a mean over directions, for the perfect lattice as it is at 0 K, whether or not that survives to this temperature.", "The force constants were fitted to the forces in 118 randomly displaced supercells, with Born charges found by perturbation theory with PBEsol+U, on the crystal as relaxed in that, with a U of 3.9 eV on Mn.", "The forces are those of the antiferromagnetic state that was calculated, at 0 K. Heat that the spins carry is left out, and so is their scattering of phonons. That scattering would lower the lattice's part, above all where the spins are disordered. In our test at 300 K, MnF₂, MnO and MnTe, and NiO and Fe₂O₃ with a U, came out at 0.7 to 1.4 times their measured conductivities, but Cr₂O₃ at 3.4 times.", "The strongest bonds set the cubic forces' share, which says little of a loosely held atom.", "The carriers' medians are weighted by the heat that each mode carries, and that of the free path needn't be the product of the other two. These medians follow whichever modes still carry the heat, so more scattering can raise them.", "Branches are counted from the lowest at each wavevector.", "The phonons' mesh has 630 wavevectors, and a listed mode's share of the heat is that of all its equivalent wavevectors together. The modes nearest Γ also stand for the longer waves that the mesh misses, so their shares, and those of the lowest frequencies, depend on the mesh.", "Tunnelling between branches is in the conductivity, and is left out of the shares of the heat and of the medians.", "An element's sites are numbered in the order in which the structure lists them.", "The heat capacity and the diffusivity too are the vibrations' alone.", "Wavevectors q are in the reciprocal axes of the conventional cell. After ≡ comes the shortest equivalent one.", "The remaining notes are on the crystal's structure and ground state.", "In our tests on oxides of divalent Mn or Ni, the gap in r²SCAN with a U was mostly too narrow, by up to 1.8 eV.", "r²SCAN+U can choose the wrong magnetic order, or give one to a crystal that really has none."], "caution": "Some of these results are doubtful; see the notes after them.", "structure": {"cell": {"a": 5.565, "b": 8.361, "c": 6.816}, "sites": [["Mn", "4a", 0, 0, 0], ["Se", "4c", 0, 0.3539, 0.25], ["O", "8f", 0, 0.2485, 0.0489], ["O", "8g", 0.2436, 0.4706, 0.25]], "relaxed_in": "r²SCAN+U (U = 1.7 eV on Mn)", "starting_structure": "a calculated one from the Materials Project"}, "values": {"conductivity_W_per_m_K": 2.3, "conductivity_by_axis_W_per_m_K": {"a": 2.9, "b": 1.9, "c": 2.2}, "isotopically_pure_conductivity_W_per_m_K": 2.3, "conductivity_in_100_nm_grains_W_per_m_K": 2.0, "conductivity_by_axis_within_one_100_nm_grain_W_per_m_K": {"a": 2.5, "b": 1.6, "c": 2.0}, "frequency_below_which_heat_is_carried_in_100_nm_grains_cm-1": {"50%": 74, "90%": 208}, "percent_of_heat_by_the_lowest_three_branches_in_100_nm_grains": 66, "lattice_thermal_diffusivity_mm2_per_s": 0.82, "isochoric_heat_capacity_MJ_per_m3_K": 2.85, "heat_carriers": {"median_free_path_nm": 7.3, "median_speed_km_per_s": 2.5, "median_lifetime_ps": 2.8, "percent_of_heat_capacity_that_carries_half_the_heat": 1.5}, "frequency_below_which_heat_is_carried_cm-1": {"50%": 65, "90%": 190}, "percent_of_heat_by_frequency_cm-1": {"0 to 50": 36, "50 to 100": 37, "100 to 150": 12, "150 to 200": 7, "200 to 250": 3, "250 to 300": 1, "300 to 350": 0, "over 350": 5}, "percent_of_heat_by_branch": {"1": 28, "2": 20, "3": 23, "4": 5, "5": 3, "6": 2, "7 to 36": 19}, "modes_that_carry_the_most_heat": [{"branch": 3, "at": "q = (0, 1/5, 0)", "equivalent_wavevectors": 2, "frequency_cm-1": 35, "speed_km_per_s": 4.3, "lifetime_ps": 16, "percent_of_heat": 2.8}, {"branch": 1, "at": "q = (1/9, 0, 1/7)", "equivalent_wavevectors": 4, "frequency_cm-1": 25, "speed_km_per_s": 2.6, "lifetime_ps": 28, "percent_of_heat": 2.4}, {"branch": 3, "at": "q = (1/9, 1/5, 0)", "equivalent_wavevectors": 4, "frequency_cm-1": 53, "speed_km_per_s": 5.4, "lifetime_ps": 5.4, "percent_of_heat": 2.2}, {"branch": 3, "at": "q = (1/9, 0, 0)", "equivalent_wavevectors": 2, "frequency_cm-1": 42, "speed_km_per_s": 6.1, "lifetime_ps": 8.1, "percent_of_heat": 2.1}, {"branch": 3, "at": "q = (0, 0, 1/7)", "equivalent_wavevectors": 2, "frequency_cm-1": 30, "speed_km_per_s": 4.1, "lifetime_ps": 16, "percent_of_heat": 2.1}, {"branch": 1, "at": "q = (1/9, 1/5, 0)", "equivalent_wavevectors": 4, "frequency_cm-1": 29, "speed_km_per_s": 2.7, "lifetime_ps": 20, "percent_of_heat": 2.1}, {"branch": 1, "at": "q = (1/9, 0, 0)", "equivalent_wavevectors": 2, "frequency_cm-1": 17, "speed_km_per_s": 2.5, "lifetime_ps": 38, "percent_of_heat": 1.7}, {"branch": 1, "at": "q = (1/9, 1/5, 1/7)", "equivalent_wavevectors": 8, "frequency_cm-1": 31, "speed_km_per_s": 2.6, "lifetime_ps": 10, "percent_of_heat": 1.7}], "heat_capacity_weighted_anharmonic_linewidth_percent_of_frequency": 5.6, "cubic_forces_at_classical_thermal_displacements_percent_of_harmonic": 21, "four_phonon_percent_of_heat_carrying_phonons_scattering": 15, "tunnelling_percent_of_conductivity": 18}, "ground_state": {"method": "r²SCAN+U", "program": "dft", "energy_above_hull_meV_per_atom": 60, "magnetic_order": "antiferromagnetic"}, "notes_on_the_results": {"notes": ["The conductivity would be 20% higher without four-phonon scattering, and unchanged in the relaxation-time approximation.", "Our own correction for the longest sound waves, which phono3py's mesh samples poorly, gives 10% of the conductivity.", "The grains' walls are taken to scatter every phonon. The conductivity in grains includes 0.42 W/(m K) of tunnelling, which was calculated again with the walls' scattering added to the modes' widths. The values by axis within one grain include tunnelling.", "Tunnelling isn't calculated again for the mean values without four-phonon scattering and with one isotope of each element, but is held at 0.42 W/(m K).", "By the fitted force constants, the lowest optical mode at Γ is 105 cm⁻¹, moving the atoms mostly along c, with 54% of its kinetic energy on Se and 46% on O (44% on O1); and the lowest mode of the waves that double the cell, at the zone-boundary point q = (1, 0, 0) ≡ (0, 1, 0), is 62 cm⁻¹, moving the atoms mostly along a, with 50% of its kinetic energy on Mn, 26% on Se and 23% on O (23% on O2). A mode can be low because its atoms are heavy, so these shares needn't show which atom is held most loosely.", "At 600 K its phonons are strongly damped. Heat then also shifts their frequencies, which is left out, and can change the value by a third or more.", "A separate calculation of its harmonic spectrum, by frozen waves, found no imaginary mode at its own wavevectors."]}, "run_times": {"this_property": ["Drawing of randomly displaced supercells: 2 s on 4 vCPUs (AMD EPYC).", "r²SCAN+U single point, 120 runs (spin-polarised): from 8 s (60 atoms, 4 k-points) to 30 s (60 atoms, 2×2×2 k-mesh) on 16 vCPUs, summing to 27 min.", "r²SCAN+U single point, 2 runs (36 atoms, 6 k-points, spin-polarised): 22 s each on 4 vCPUs (AMD EPYC).", "PBEsol+U single point, 2 runs (12 atoms, spin-polarised): 8 s (60 k-points) and 22 s (240 k-points) on 4 vCPUs (AMD EPYC).", "PBEsol+U relaxation (12 atoms, 60 k-points, spin-polarised, 6 steps): 13 s on 4 vCPUs (AMD EPYC).", "PBEsol+U single point with band energies, 2 runs (12 atoms, 240 k-points, spin-polarised): 10 s (bands at 31 k-points) and 15 s (bands at 117 k-points) on 16 vCPUs (AMD EPYC).", "PBEsol+U DFPT permittivity and Born charges with their ground state (12 atoms, 96 k-points, further k-points of its own for the field's response, spin-polarised): 34 s on 16 vCPUs (AMD EPYC).", "phono3py and FourPhonon, phonon Boltzmann transport with three-phonon scattering and randomly sampled four-phonon processes, after a fit of force constants to given forces (12 atoms, 630 three-phonon q-points): 3.2 min on 16 vCPUs (Intel Xeon).", "Together these used 8.5 vCPU-hours."]}}